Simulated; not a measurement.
{"conductor": "CoSi2 (fluorite)", "boundary": "Σ5 (310)[001] symmetric tilt boundary", "disorientation_deg": 36.9, "guest": "W in place of Co", "series": ["The resistance that guests add to the Σ5 (310)[001] symmetric tilt boundary of CoSi2 (fluorite)", "The resistance that W adds to conductors' grain boundaries"], "method": "Landauer transmission at zero bias between two semi-infinite perfect crystals, from plane-wave PAW DFT in our DFT code, in r²SCAN, PBEsol and LAK (the meta-GGA of Lebeda, Aschebrock and Kümmel), all on one structure. The junction's potential comes from a slab of 351 atoms, with about 15 Å or more of each crystal, k-points that span 38 Å or more, a Gaussian smearing of 0.1 eV and no search for lower electronic states. Each crystal's potential comes from a bulk run of its own. The plane waves fade out smoothly around 510 eV in r²SCAN, 390 eV in PBEsol and 570 eV in LAK. The conductance per area, G, is averaged over the electrons' energies at 300 K, with the atoms at rest, and is summed over 310 inequivalent k-points in r²SCAN, which the program refined. With G₁ and G₂ the perfect crystals' ballistic conductances, the specific resistance is 1/G − (1/G₁ + 1/G₂)/2, a formula that takes the arriving electrons' directions to be randomised. 1 fΩ m² is 10⁻¹⁵ Ω m². Those sizes and methods are of the cell with 1.12 guests per nm². The clean boundary has the same cutoffs, in its own repeat.", "structure_found_by": "The clean boundary is flat, ordered and at 0 K. 6,984 trials on interatomic potentials, ranked by the learned potential PET-MAD, proposed its forms, at the crystal's own composition. r²SCAN relaxed the best in a periodic bicrystal, whose boundaries are about 12 Å apart, and this is the lowest that ended soundly, or the simplest that ties with it. It was then set between two perfect crystals at r²SCAN's lattice, which were held at the offset of that bicrystal's grains, and r²SCAN relaxed the 19 Å between them again, in a slab with about 7 Å or more of each. At 1.12 guests per nm², a learned potential proposed the guest's sites, r²SCAN relaxed 9 of them, and the lowest sound one was taken. Every cell was relaxed as a bicrystal with guests at one of its two boundaries, whose grains could part and slide, and then between perfect crystals as the clean one was. The guests are an ordered array, and not a random one. The dilute guest had no moment over 0.1 μB, so no cell has spin.", "tests": "On 15 ordered grain boundaries in 11 conductors, 25 Å of each crystal in the slab changed the resistance by at most 0.5%. Relaxing a region about 10 Å thicker around each of those boundaries changed its resistance by at most 2%. As a second code, SIESTA with TBtrans repeated 200 of our smaller ordered boundaries in PBEsol, on the same structures and by the same formula. Of those, 95 had a guest, and 183 were drawn at random. It gave no result on 2 more. Our DFT code's whole resistance differed from SIESTA's by a median 1.3%, and by at most 20%. In seven null tests, in which the guest was the host's own atom in a shaken supercell, the resistance came within 1.5% of the clean boundary's, and our margin for a real change is twice that. Without the refined run, what the guests add in the main method moved by a median 0.2% of the clean boundary's resistance, and by at most 3%, in 51 cells of 19 cases. A null test at copper's coherent twin was then 3.6% off, so without that run the margin is 7% at a boundary that reflects under a tenth.", "lab_check": "We found no usable measurement of what a known amount of an impurity adds to a boundary's resistance. On elemental metals' clean boundaries this method missed its lab check, as in earlier studies, since real polycrystals resisted up to several times as much.", "doubts": ["Some of these results are doubtful; see the notes after them."], "the_dilute_site": {"about": "In r²SCAN, PBEsol and RPBE, on r²SCAN's structures, scaled to each method's lattice, at a fixed length and at 0 K. A negative energy favours the boundary over the guest's lowest such site in the bulk. In 20 tests, twice the area moved such an energy by about 0.04 eV on average (3 to 6% of the mean size), and by 0.2 eV at most. The lab check above isn't of these energies.", "sort": "in place of Co", "distance_from_the_boundary's_plane_A": 1.46, "segregation_energy_eV": {"r²SCAN": -2.17, "PBEsol": -2.13, "RPBE": -1.99}}, "by_coverage": [{"guests_per_nm2": 1.12, "guests'_spacing_along_their_rows_and_between_those_A": [8.4, 10.6], "doubts": ["Some of these results are doubtful; see the notes after them."], "results": {"r²SCAN": {"specific_resistance_fOhm_m2": 2.71, "conductance_per_fOhm_m2": 0.2523, "perfect_crystal's_ballistic_conductance_per_fOhm_m2": 0.795, "percent_of_channels_reflected": 68.3, "program's_estimate_of_the_k_sum's_error_in_the_conductance_percent": 0.7}, "PBEsol": {"specific_resistance_fOhm_m2": 2.52, "conductance_per_fOhm_m2": 0.2665, "perfect_crystal's_ballistic_conductance_per_fOhm_m2": 0.809, "percent_of_channels_reflected": 67.0, "program's_estimate_of_the_k_sum's_error_in_the_conductance_percent": 0.6}, "LAK": {"specific_resistance_fOhm_m2": 2.89, "conductance_per_fOhm_m2": 0.24, "perfect_crystal's_ballistic_conductance_per_fOhm_m2": 0.787, "percent_of_channels_reflected": 69.5, "program's_estimate_of_the_k_sum's_error_in_the_conductance_percent": 0.7}}, "clean_boundary's_specific_resistance_fOhm_m2": {"r²SCAN": 2.35, "PBEsol": 2.23, "LAK": 2.47}, "added_resistance_fOhm_m2": {"r²SCAN": 0.35, "PBEsol": 0.29, "LAK": 0.42}, "added_as_percent_of_the_clean": {"r²SCAN": 15, "PBEsol": 13, "LAK": 17}, "agreement": "All 3 methods with a value have it raise the resistance, by 13% to 17%.", "in_r²SCAN": {"guest's_neighbours_within_1.25_times_its_shortest_bonds_A": {"Si": [2.48, 2.52, 2.55, 2.55, 2.55, 2.55, 2.64, 2.83, 2.91], "Co": [2.77, 2.8, 2.92, 2.96, 3.03]}, "widening_over_the_clean_boundary_A": 0.01, "grains'_slide_from_the_start_A": 0.02, "largest_change_in_a_distance_under_3.5_A_from_the_start_A": 0.02, "guest's_Bader_charge_e": 0.35}, "notes_on_the_results": {"doubts": ["In r²SCAN and PBEsol and LAK this cell or the clean one lacks the second, refined self-consistent run, so their difference is less sure."]}}], "the_boundary": {"about": "In r²SCAN, for the clean boundary in the periodic bicrystal. A bond joins unlike atoms within 2.88 Å. An atom is disturbed if its neighbours lie, as a root mean square, over a tenth of the shortest bond from their places in either grain.", "lattice_constants_A": [5.316, 5.316, 5.316], "energy_J_m2": 1.29, "excess_volume_A3_per_A2": 0.22, "repeat's_area_A2": 89.4, "the_boundary's_plane_is": "no mirror or glide plane", "disturbed_atoms_per_nm2": 56.0, "net_bonds_missing_per_nm2": 7.8, "shortest_distances_A": {"bicrystal": {"Co–Co": 2.49, "Co–Si": 2.18, "Si–Si": 2.38}, "bulk": {"Co–Co": 3.76, "Co–Si": 2.3, "Si–Si": 2.66}}}, "structure_at_1.12_guests_per_nm2": {"guest's_place_among_the_atoms_between_counted_from_0": 74, "repeat_in_the_plane_A": [[10.6311, 0.0, 0.0], [0.0, 8.4046, 0.0]], "lower_crystal": {"fills_the_heights_below_A": 3.241, "vectors_A": [[-5.3155, 0.0, 0.0], [0.0, -8.4046, 0.0], [2.6578, -2.5214, 0.8405]], "atoms_A": [["Co", 10.622, 0.146, 6.182], ["Si", 11.951, -0.695, 7.863], ["Si", 14.609, -2.376, 11.225]]}, "atoms_between_A": [["Si", 1.323, 3.504, 3.664], ["Si", 6.641, 3.503, 3.669], ["Si", 9.291, 3.504, 3.666], ["Si", 3.975, 3.505, 3.665], ["Co", 2.647, 7.712, 3.66], ["Co", 7.965, 7.714, 3.654], ["Si", 3.978, 0.986, 4.501], ["Si", 9.295, 0.986, 4.504], ["Si", 1.315, 0.984, 4.506], ["Si", 6.638, 0.988, 4.505], ["Co", 5.308, 5.191, 4.497], ["Co", -0.01, 5.184, 4.499], ["Si", 6.633, 6.877, 5.334], ["Si", 1.312, 6.873, 5.342], ["Si", 3.981, 6.873, 5.338], ["Si", 9.302, 6.876, 5.329], ["Co", 7.972, 2.661, 5.359], ["Co", 2.644, 2.663, 5.35], ["Si", 9.298, 4.353, 6.189], ["Si", 3.968, 4.355, 6.163], ["Si", 6.656, 4.365, 6.161], ["Si", 1.325, 4.355, 6.174], ["Co", -0.018, 0.147, 6.195], ["Co", 5.309, 0.153, 6.192], ["Co", 2.642, 6.046, 7.021], ["Co", 7.979, 6.067, 7.008], ["Si", 1.315, 1.824, 7.036], ["Si", 3.952, 1.808, 7.039], ["Si", 9.292, 1.831, 7.06], ["Si", 6.662, 1.815, 7.065], ["Co", 5.316, 3.512, 7.82], ["Si", 3.979, 7.714, 7.859], ["Co", 0.015, 3.525, 7.872], ["Si", 6.632, 7.718, 7.872], ["Si", 1.281, 7.697, 7.888], ["Si", 9.316, 7.723, 7.907], ["Si", 6.633, 5.198, 8.631], ["Si", 3.984, 5.18, 8.652], ["Si", 9.312, 5.214, 8.67], ["Si", 1.341, 5.192, 8.706], ["Co", 2.591, 0.953, 8.744], ["Co", 7.988, 0.972, 8.783], ["Si", 3.964, 2.671, 9.43], ["Si", 9.309, 2.69, 9.549], ["Si", 1.312, 2.691, 9.573], ["Si", 6.615, 2.707, 9.571], ["Co", 5.303, 6.847, 9.592], ["Co", -0.002, 6.901, 9.655], ["Co", 7.985, 4.394, 10.287], ["Si", 3.947, 0.111, 10.335], ["Si", 6.618, 0.11, 10.372], ["Co", 2.725, 4.343, 10.392], ["Si", 1.288, 0.222, 10.543], ["Si", 9.287, 0.232, 10.558], ["Si", 1.399, 6.04, 11.127], ["Si", 9.181, 6.107, 11.131], ["Co", 5.187, 1.819, 11.137], ["Si", 3.942, 6.078, 11.155], ["Si", 6.63, 5.927, 11.172], ["Co", 10.579, 2.026, 11.368], ["Si", 1.815, 3.169, 12.132], ["Si", 8.837, 3.42, 12.133], ["Si", 4.279, 3.758, 12.177], ["Co", 6.572, 3.607, 12.248], ["Si", 3.36, 1.265, 12.394], ["Si", 7.0, 1.362, 12.419], ["Co", 7.887, 7.641, 12.435], ["Co", 2.621, 7.533, 12.446], ["Si", 10.596, 1.224, 13.374], ["Si", 1.472, 5.791, 13.52], ["Si", 9.141, 5.843, 13.519], ["Si", 6.626, 5.689, 13.554], ["Si", 3.96, 5.865, 13.571], ["Co", 5.167, 1.83, 13.619], ["W", 0.037, 3.72, 13.879], ["Co", 2.805, 3.982, 14.242], ["Co", 7.965, 4.075, 14.377], ["Si", 6.562, 8.338, 14.376], ["Si", 3.994, 8.339, 14.388], ["Si", 1.435, 8.117, 14.427], ["Si", 9.148, 8.122, 14.426], ["Co", 0.007, 6.402, 15.135], ["Co", 5.307, 6.603, 15.149], ["Si", 1.516, 2.317, 15.288], ["Si", 6.609, 2.416, 15.286], ["Si", 9.105, 2.348, 15.301], ["Si", 3.988, 2.366, 15.417], ["Si", 1.436, 4.855, 16.056], ["Si", 4.018, 4.886, 16.069], ["Co", 7.942, 0.632, 16.076], ["Si", 6.622, 4.902, 16.087], ["Co", 2.645, 0.613, 16.114], ["Si", 9.213, 4.883, 16.109], ["Co", 0.015, 3.203, 16.751], ["Si", 9.313, 7.366, 16.903], ["Si", 1.284, 7.351, 16.913], ["Si", 6.605, 7.379, 16.934], ["Si", 4.012, 7.377, 16.935], ["Co", 5.317, 3.223, 16.994], ["Si", 9.299, 1.517, 17.747], ["Co", 2.656, 5.704, 17.734], ["Si", 1.307, 1.512, 17.768], ["Si", 6.639, 1.507, 17.772], ["Co", 7.957, 5.726, 17.769], ["Si", 3.98, 1.498, 17.803], ["Si", 9.319, 4.017, 18.557], ["Si", 1.302, 4.018, 18.565], ["Co", -0.017, 8.235, 18.574], ["Co", 5.309, 8.23, 18.618], ["Si", 6.655, 4.049, 18.639], ["Si", 3.97, 4.043, 18.638], ["Si", 3.973, 6.546, 19.447], ["Si", 9.296, 6.551, 19.445], ["Si", 6.636, 6.552, 19.464], ["Si", 1.322, 6.546, 19.429], ["Co", 2.624, 2.356, 19.442], ["Co", 7.994, 2.355, 19.434], ["Si", 1.313, 0.656, 20.283], ["Si", 6.649, 0.674, 20.288], ["Si", 3.969, 0.67, 20.295], ["Si", 9.298, 0.658, 20.286], ["Co", -0.008, 4.856, 20.253], ["Co", 5.305, 4.873, 20.301], ["Si", 9.299, 3.189, 21.132], ["Si", 3.973, 3.185, 21.128], ["Si", 1.315, 3.189, 21.135], ["Si", 6.644, 3.185, 21.125], ["Co", 7.974, 7.389, 21.13], ["Co", 2.642, 7.385, 21.121], ["Si", 6.64, 5.711, 21.971], ["Si", 1.311, 5.703, 21.954], ["Si", 9.303, 5.703, 21.956], ["Si", 3.974, 5.712, 21.971], ["Co", 5.308, 1.508, 21.967], ["Co", -0.008, 1.506, 21.966]], "upper_crystal": {"fills_the_heights_above_A": 22.387, "vectors_A": [[5.3155, 0.0, 0.0], [0.0, 8.4046, 0.0], [-2.6578, 2.5214, 0.8405]], "atoms_A": [["Co", 5.307, 8.231, 18.605], ["Si", 3.978, 9.071, 20.286], ["Si", 1.321, 10.752, 23.648]]}}, "notes_on_the_results": {"doubts": ["Few or none of the search's random starts led straight to this form, so a lower one may well exist.", "The dilute search set a lower form aside, since the host changed in it or the guest left."]}, "run_times": ["r²SCAN relaxation between two leads, in our DFT code (231 atoms): 19 s on one H200.", "r²SCAN relaxation of a bicrystal and its third vector, in our DFT code, 2 runs (174 atoms): 60 to 112 s each on 32 vCPUs (AMD EPYC).", "r²SCAN relaxation between two leads, in our DFT code (231 atoms): 393 s on 32 vCPUs (AMD EPYC 9755).", "r²SCAN transmission in our DFT code, 2 runs (351 atoms): 371 to 470 s each on one H100.", "PBEsol transmission in our DFT code, 2 runs (351 atoms): 314 to 323 s each on one H100.", "LAK transmission in our DFT code, 2 runs (351 atoms): 427 to 471 s each on one H100."]}